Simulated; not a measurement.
{"formula": "CsYHgF6", "space_group": "Imma", "property": "electric field gradients and quadrupole couplings", "method": {"name": "r²SCAN", "program": "dft", "known_error": "These runs use's own PAW data, which differ from the ground state's."}, "notes": ["The gradients are for atoms at rest. Vzz is the tensor's principal value of largest size. A coupling is the size of eQVzz/h, for the isotope's tabulated quadrupole moment Q (Stone, IAEA, INDC(NDS)-0833, 2021). A site's number counts its element's sites in the structure's order.", "Spin–orbit coupling is left out, which can move the gradients at and beside Hg. In our tests it moved some heavy elements' by next to nothing, and Bi's in Bi₂Se₃ by over half.", "We haven't compared a gradient at Hg with measurement, so the known error doesn't cover it.", "The remaining notes are on the crystal's structure and ground state.", "The gap of a halide in r²SCAN is typically 25 to 35% too narrow, by our tests.", "With spin–orbit coupling a gap in r²SCAN is usually too narrow, so it needn't be nearer the real one than the gap without."], "caution": "Some of these results are doubtful; see the notes after them.", "structure": {"cell": {"a": 7.78, "b": 8.361, "c": 11.955}, "sites": [["Cs", "4e", 0, 0.25, 0.5815], ["Y", "4a", 0, 0, 0], ["Hg", "4c", 0.25, 0.25, 0.25], ["F", "4e", 0, 0.25, 0.3357], ["F", "4e", 0, 0.25, 0.9483], ["F", "16j", 0.2042, 0.0447, 0.1183]], "relaxed_in": "r²SCAN", "starting_structure": "a calculated one from the Alexandria database"}, "values": {"sites": {"Cs": {"Vzz_1e21_V_per_m2": -1.99, "asymmetry": 0.25, "isotope": "133Cs", "quadrupole_coupling_size_MHz": 0.165, "highest_NQR_line_MHz": 0.035}, "Y": {"Vzz_1e21_V_per_m2": -4.35, "asymmetry": 0.62}, "Hg": {"Vzz_1e21_V_per_m2": -17.9, "asymmetry": 0.77, "Vzz_axis": "at 14° to its shortest bond (to F)", "isotope": "201Hg", "quadrupole_coupling_size_MHz": 168, "highest_NQR_line_MHz": 91.7}, "F1": {"Vzz_1e21_V_per_m2": 9.62, "asymmetry": 0.87}, "F2": {"Vzz_1e21_V_per_m2": 2.01, "asymmetry": 0.23}, "F3": {"Vzz_1e21_V_per_m2": 4.63, "asymmetry": 0.32}}}, "ground_state": {"method": "r²SCAN", "program": "dft", "energy_above_hull_meV_per_atom": 99, "magnetic_order": "none"}, "notes_on_the_results": {"notes": ["Where the asymmetry is near 1, Vzz's sign and axis say little."]}, "run_times": {"this_property": ["r²SCAN single point with electric field gradients (18 atoms, 5×5×5 k-mesh): 49 s on 4 vCPUs (Intel Xeon)."]}}